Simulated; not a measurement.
{"formula": "Zr3IrPt2Zn3", "space_group": "P-62m", "property": "relaxed structure and formation energy", "method": {"name": "r²SCAN", "program": "dft", "known_error": "On alloys and other crystals with few anions or none in our tests, it missed measured formation enthalpies by 0.05 eV per atom and volumes by 1.5% on average. Its competing phases and elements may have used any of our builds. Put on one zero, their energies agreed within 0.13 meV per atom in nine of ten, but about one magnetic run in fifty ended in another state."}, "notes": ["A learned potential took the relaxation's first steps, and DFT finished it. No distortion of lower symmetry was looked for, except any that an order of spins or orbitals brings, so the crystal may be unstable against one.", "The values with spin–orbit coupling rest on a further run, with no atom moved. All the others leave it out.", "The hull is built from a list of measured and predicted phases of these elements, in the same method. Most of those were relaxed by a learned potential and then loosely by DFT, which in a few left the potential's cell as it was.", "In our tests the cohesive energies of 22 transition metals missed by 0.4 eV per atom on average, and a compound carries its elements' errors in proportion.", "The states at the Fermi level are averaged over about 0.1 eV.", "The formation energy is relative to ω-Zr (lower in r²SCAN than its usual form), fcc Ir, fcc Pt and hcp Zn.", "Our list of phases has no other structure of this formula, so none was compared."], "values": {"formation_energy_eV_per_atom": -0.814, "energy_above_hull_meV_per_atom": 65, "cohesive_energy_eV_per_atom": 5.26, "band_gap_eV": 0.0, "states_at_fermi_level_per_eV_per_atom": 0.64, "unenhanced_sommerfeld_coefficient_mJ_per_K2_per_mol_of_atoms": 1.5, "density_g_per_cm3": 11.31, "volume_Å3_per_atom": 17.17, "magnetic_order": "none", "formation_energy_with_spin_orbit_eV_per_atom": -0.812, "band_gap_with_spin_orbit_eV": 0.0, "states_at_fermi_level_with_spin_orbit_per_eV_per_atom": 0.61, "dimensions_of_bonding": 3, "is_polar": false, "nearest_neighbours_Å": {"Ir–Zn": 2.61, "Pt–Zn": 2.66, "Zr–Ir": 2.81}, "neighbours": {"Zr": "1 Ir at 2.81 Å, 4 Pt at 2.82 Å, 6 Zn (2 at 2.99 and 4 at 3.02 Å) and 2 Zr at 3.39 Å", "Ir": "6 Zn at 2.61 Å and 3 Zr at 2.81 Å", "Pt": "3 Zn at 2.66 Å and 6 Zr at 2.82 Å", "Zn": "2 Ir at 2.61 Å, 2 Pt at 2.66 Å and 6 Zr (2 at 2.99 and 4 at 3.02 Å)"}, "shortest_distances_of_other_pairs_Å": {"Ir–Ir": 3.39, "Pt–Pt": 3.39, "Zn–Zn": 3.39}, "lowest_mixture_of_other_formulas": [{"formula": "ZrPtZn", "space_group": "Cmcm", "share_of_atoms": 0.667, "formation_energy_eV_per_atom": -0.914, "structure_is_from": "Alexandria"}, {"formula": "ZrIrZn", "space_group": "Cmcm", "share_of_atoms": 0.333, "formation_energy_eV_per_atom": -0.81, "structure_is_from": "Alexandria"}], "energy_above_that_mixture_meV_per_atom": 65}, "structure": {"cell": {"a": 7.256, "c": 3.389}, "sites": [["Zr", "3f", 0.3872, 0, 0], ["Ir", "1a", 0, 0, 0], ["Pt", "2d", "1/3", "2/3", 0.5], ["Zn", "3g", 0.7266, 0, 0.5]], "relaxed_in": "r²SCAN", "before_relaxation": {"source": "a calculated one from the Open Quantum Materials Database", "space_group": "P-62m", "cell": {"a": 7.368, "c": 3.326}, "sites": [["Zr", "3f", 0.3829, 0, 0], ["Ir", "1a", 0, 0, 0], ["Pt", "2d", "1/3", "2/3", 0.5], ["Zn", "3g", 0.7215, 0, 0.5]]}}, "notes_on_the_results": {"notes": ["No lower state came from starting with parallel or opposed spins."]}, "run_times": {"relaxation_and_ground_state": ["The learned potential PET-MAD, first guess at the structure, which DFT may not use (9 atoms): 12 s on 4 vCPUs (AMD EPYC).", "r²SCAN single point, 10 runs: from 10 s (9 atoms, 275 k-points, light settings) to 74 s (18 atoms, 150 k-points, spin-polarised, light settings) on 4 vCPUs (Intel Xeon), summing to 3.9 min.", "r²SCAN single point, 2 runs (18 atoms, spin-polarised, light settings): 42 s (198 k-points) and 52 s (216 k-points) on 16 vCPUs (Intel Xeon).", "r²SCAN relaxation (9 atoms, 275 k-points, 6 steps): 21 s on 4 vCPUs (Intel Xeon).", "r²SCAN single point with band energies (9 atoms, 432 k-points, bands at 140 k-points): 19 s on 16 vCPUs (Intel Xeon).", "r²SCAN single point with density of states (9 atoms, 144 k-points, 1,152-point k-mesh for the density of states): 20 s on 4 vCPUs (Intel Xeon).", "r²SCAN+SOC single point with density of states (9 atoms, 144 k-points, 1,152-point k-mesh for the density of states): 22 s on 16 vCPUs (Intel Xeon).", "Together these used 55 vCPU-minutes."]}}